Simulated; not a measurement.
{"formula": "Au2O(TeO3)2", "space_group": "Pba2", "property": "one free layer's structure and bands, and the energy to peel it off the crystal", "method": {"name": "r²SCAN+rVV10", "program": "dft", "known_error": "In our tests its exfoliation energies lay within the wide scatter of measurements for three crystals and 35% under the one measurement for a fourth, the gaps of 11 monolayers were on average a fifth narrower than tunnelling spectra give on a substrate (which itself narrows them), and the ionisation energies of three dichalcogenides were within 0.15 eV of the usual values on a substrate, so that with the narrow gaps their affinities came out 0.4 to 0.6 eV too large, while wide-gap BN's ionisation energy was 1.5 eV too small."}, "notes": ["A layer's two faces differ, and the crystal's layers all point one way, so the free layer's energy includes that of the field across it, which the crystal lacks.", "X lies along the layer's a, and Y along its b.", "The layer is polar, so its ionisation energies and affinities are for its lower face and then its upper one, by the heights in its structure.", "The layer's values leave out spin–orbit coupling, which can narrow a gap by several tenths of an eV, and move its edges, where they have Au or Te states.", "The shortest contact between the crystal's layers is Te–O.", "The layer was relaxed with about 14 Å of vacuum between its images, keeping its symmetry, and wasn't tested for distortions or unstable vibrations. Its cell is converged to about 0.3% by its stress, with any steps made between relaxations in fixed cells.", "The space group and the ground state are the bulk crystal's, as are the sizes of the errors in the later notes, though their warnings about the method hold for the layer too.", "The remaining notes are on the crystal's structure and ground state.", "In our tests on compounds of Rh, Ir, Pd, Pt or Au with oxygen or a halogen, the gap in r²SCAN+rVV10 was typically 30 to 50% narrower than HSE06's, which may itself be too wide."], "caution": "Some of these results are doubtful; see the notes after them.", "structure": {"free_layer": {"layer_group_in_its_standard_setting": "pba2", "cell": {"a": 7.156, "b": 11.448, "gamma": 90.0}, "columns": ["element", "x", "y", "height_Å"], "atoms": [["Au", 0.1877, 0.9402, -0.132], ["Au", 0.3123, 0.4402, -0.132], ["Au", 0.6877, 0.5598, -0.132], ["Au", 0.8123, 0.0598, -0.132], ["Te", 0.1123, 0.6663, 1.05], ["Te", 0.3877, 0.1663, 1.05], ["Te", 0.6123, 0.8337, 1.05], ["Te", 0.8877, 0.3337, 1.05], ["O", 0.0, 0.0, -1.357], ["O", 0.5, 0.5, -1.357], ["O", 0.1599, 0.5821, -0.516], ["O", 0.3401, 0.0821, -0.516], ["O", 0.6599, 0.9179, -0.516], ["O", 0.8401, 0.4179, -0.516], ["O", 0.0225, 0.8023, 0.207], ["O", 0.4775, 0.3023, 0.207], ["O", 0.5225, 0.6977, 0.207], ["O", 0.9775, 0.1977, 0.207], ["O", 0.135, 0.3847, 1.357], ["O", 0.365, 0.8847, 1.357], ["O", 0.635, 0.1153, 1.357], ["O", 0.865, 0.6153, 1.357]], "relaxed_in": "r²SCAN+rVV10"}, "bulk_crystal": {"cell": {"a": 6.848, "b": 11.926, "c": 3.97}, "sites": [["Au", "4c", 0.1883, 0.0665, 0], ["Te", "4c", 0.1251, 0.3266, 0.3091], ["O", "2a", 0, 0, 0.681], ["O", "4c", 0.0356, 0.2099, 0.0133], ["O", "4c", 0.1375, 0.6279, 0.3749], ["O", "4c", 0.1616, 0.4253, 0.9423]], "relaxed_in": "r²SCAN+rVV10", "starting_structure": "a guess, made by putting other elements into another crystal's structure, and relaxing or resizing it with learned potentials"}}, "values": {"exfoliation_energy_meV_per_Å2": 41.2, "exfoliation_energy_meV_per_atom": 153, "layer_band_gap_eV": 1.84, "layer_gap_is_direct": null, "layer_least_direct_gap_eV": 1.84, "layer_least_direct_gap_at": "Γ", "layer_ionisation_energy_eV": [7.59, 5.12], "layer_electron_affinity_eV": [5.75, 3.28], "layer_step_in_vacuum_level_eV": 2.47, "layer_magnetic_order": "none", "layer_thickness_between_outermost_nuclei_Å": 2.71, "layer_strain_when_freed_percent": {"least": -4.0, "greatest": 4.5}, "layer_spacing_in_the_crystal_Å": 3.97, "shortest_contact_between_layers_Å": 2.79}, "ground_state": {"method": "r²SCAN+rVV10", "program": "dft", "energy_above_hull_meV_per_atom": 117, "magnetic_order": "none"}, "notes_on_the_results": {"notes": ["The layer's gap comes out indirect, with its valence top at Y and its conduction bottom at Γ, but by under 0.1 eV, too little for the method to settle.", "The layer's gap in HSE06 isn't given, since that is set up only for a layer with a gap of its own whose two faces' vacuum levels differ by under 0.5 eV.", "In the DFT code's r²SCAN+rVV10, with no dipole correction, the layer's gap is 1.86 eV with spin–orbit coupling and 1.86 eV without. Without the dipole correction, the field of the layer's images can move both these results, so neither can be set against the 1.84 eV that it has with that correction.", "The gap with spin–orbit coupling isn't given as a value, since its run lacks a dipole correction."]}, "run_times": {"this_property": ["r²SCAN+rVV10 single point, 11 runs (22 atoms): from 26 s (56 k-points) to 54 s (8 k-points, cell with vacuum) on 4 vCPUs (AMD EPYC), summing to 6.0 min.", "r²SCAN+rVV10 single point, 2 runs (22 atoms, 56 k-points): 10 to 14 s each on 16 vCPUs (AMD EPYC).", "r²SCAN+rVV10 relaxation in a fixed cell, 6 runs (22 atoms, 8 k-points, cell with vacuum): from 14 s (5 steps) to 26 s (7 steps) on 16 vCPUs (AMD EPYC), summing to 1.9 min.", "r²SCAN+rVV10 single point with band energies, 7 runs (22 atoms, 8 k-points, cell with vacuum): from 14 s (bands at 6 k-points) to 30 s (bands at 24 k-points) on 16 vCPUs (AMD EPYC), summing to 2.8 min.", "r²SCAN+rVV10+SOC single point with band energies (22 atoms, 6 k-points, bands at 16 k-points, cell with vacuum): 81 s on 16 vCPUs (AMD EPYC).", "Together these used 2.1 vCPU-hours."]}}